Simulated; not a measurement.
{"formula": "AgCuAs2O6", "space_group": "C2/c", "property": "spin–orbit splittings at the band edges", "method": {"name": "r²SCAN with spin–orbit coupling", "program": "dft", "known_error": "In our tests on 11 semiconductors with no atom heavier than tellurium, r²SCAN's split-off energies were typically 5% under the measured ones (in Carrier and Wei, arXiv:cond-mat/0403409), while its gaps are usually too narrow, and its spin splittings have had only one test against measurement (Sakano et al., arXiv:1205.3005)."}, "notes": ["The bands, and so the gap, were made self-consistent with spin–orbit coupling, with no atom moved.", "The crystal has an inversion, which with time reversal keeps every level twofold, so no band's spins are split.", "Coordinates of k are in the reciprocal axes of the conventional cell.", "The remaining notes are on the crystal's structure and ground state.", "r²SCAN binds monovalent Cu in oxides too weakly against divalent Cu and the metal, by about 0.1 eV for each Cu atom in our test against measurement. So it makes Cu₂O unstable against CuO and Cu, though the real one is stable.", "r²SCAN puts Cu's and Ag's filled d levels too high, so such a compound's gap is typically 0.8 to 1.5 eV too narrow, and can close."], "structure": {"cell": {"a": 10.716, "b": 10.468, "c": 5.182, "beta": 106.85}, "sites": [["Ag", "4e", 0, 0.0991, 0.25], ["Cu", "4e", 0, 0.7402, 0.25], ["As", "8f", 0.2007, 0.4125, 0.2078], ["O", "8f", 0.1198, 0.2787, 0.0983], ["O", "8f", 0.1382, 0.0901, 0.6966], ["O", "8f", 0.1404, 0.4618, 0.4753]], "relaxed_in": "r²SCAN", "starting_structure": "a calculated one from the Alexandria database"}, "values": {"r²SCAN_gap_without_the_coupling_eV": 0.35, "r²SCAN_gap_with_the_coupling_eV": 0.33, "valence_top_at": "near k = (0.83, 0, −0.5)", "conduction_bottom_at": "Γ", "valence_spin_splitting_meV": 0, "valence_spin_splitting_coefficient_α_eV_Å": 0, "conduction_spin_splitting_meV": 0, "conduction_spin_splitting_coefficient_α_eV_Å": 0}, "ground_state": {"method": "r²SCAN", "program": "dft", "energy_above_hull_meV_per_atom": 97, "magnetic_order": "none"}, "notes_on_the_results": {"notes": ["Without the coupling, neither edge is a threefold level that lies clear of the other bands, so no split-off energy is given."]}, "run_times": {"this_property": ["r²SCAN+SOC single point with band energies (20 atoms, 75 k-points, with a search for the band edges over many further k-points): 27 s on 16 vCPUs (AMD EPYC)."]}}